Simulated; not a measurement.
{"material": "TaN on ZnTe(001)", "family": "semiconductors under one contact", "design": {"semiconductor": "ZnTe", "face": "(001)", "contact": "TaN"}, "name": "TaN on ZnTe(001)", "semiconductor": "ZnTe", "semiconductor_face": "(001)", "contact": "TaN", "contact_structure": "rock salt", "contact_space_group": "Fm-3m", "spin": "none, so any magnetic order is left out", "terminating_element": null, "segregated_element": null, "method": "Periodic cells of alternating semiconductor and contact, each with two interfaces and its own orientation of the contact, which takes the strain. The learned potential PET-MAD chose each cell's endings and arrangement. Our DFT code then relaxed all but the semiconductor's middle in r²SCAN (PAW, 480 eV). A barrier joins r²SCAN's Fermi level to the bulk's HSE06 band edges through the electrostatic potential in that middle, with spin–orbit coupling in the valence edge. It and the interface energy are means of the cell's two interfaces. The interface energy is against the bulk semiconductor and a bulk supercell of the strained contact that is free to distort, at the chemical potentials given, which are in the middle of any range that is left free, and against the pure element for any added atoms. That supercell has the area in which the cell was searched, and is at least 8 Å thick. The interface energy with no reservoir has each cell at the potentials that favour it least, of those that the two crystals allow. A relaxation has settled once its forces are under 0.12 eV/Å and the next step promises under 0.03 eV, or once they are under 0.35 eV/Å and two steps have gained under 0.03 eV.", "check_against_measurements": {"summary": "The calculated electron barriers were compared with 84 published values, for cleanly laid metals and a few silicides on 16 semiconductors, and their difference between two semiconductors under one contact was 0.42 eV off (root mean square), or 0.38 eV without two partly finished cases. Diamond, SiC, GaN and ZnO were then set aside, as their barriers had been 0.6 to 1.2 eV off in separate checks of changing the contact, and on the other eleven it was 0.30 eV off, against 0.58 eV for predicting none, with barriers that were 0.16 eV too low on average, and nearly 0.4 eV on ZnS, ZnTe and CdTe. The difference between two contacts on one III–V crystal was worse than predicting none, and so was that between two nitrides or other such compounds on Si or Ge. On Ge, counting a later comparison, six of the seven contacts that were calculated under 0.35 eV measure 0.49 to 0.60. The ordered alloys, InAs, GaSb, AlSb, AlP, BP, BAs, BeTe, CdSe, the polar faces of CdS, compound contacts on any of these but Si and Ge, hole barriers, interface energies and the effect of changing the face are unchecked.", "properties": {"electron barrier": {"bar": "missed, with an error in a change of 0.42 eV, against a bar of 0.40 and 1.50 for predicting no change, once two partly finished cases are counted", "least_change_taken_as_resolved": "0.45 eV"}}, "failed": {"a barrier's change between two contacts on one III–V crystal": "an error in a change of 0.22 eV, against a bar of 0.40 and 0.17 for predicting no change", "a barrier's change between two nitrides or other such compounds on Si or Ge": "an error in a change of 0.36 eV, against a bar of 0.40 and 0.26 for predicting no change"}}, "notes": ["every interface is clean and at 0 K; the search lets the outer 3 to 4 Å of each crystal mix, which for a reactive metal can take up most or all of the contact, as that may be only 11 Å thick", "the search is short and can miss the lowest arrangement, and the barriers have no image lowering or band bending", "the k-mesh is shifted to leave out the zone's centre, so states at a band's very edge aren't sampled; a negative barrier means that the Fermi level lies in the band, and its size is rough", "VASP supplied the band edges' small steps from the k-mesh to the true extrema, and the spin–orbit shift"], "caution": "Some of these results are doubtful; see the notes after them.", "electron_barrier_eV": 1.37, "hole_barrier_eV": 0.59, "hse06_band_gap_eV": 1.96, "interface_energy_J_per_m2": 0.68, "interface_energy_with_no_reservoir_J_per_m2": 1.26, "values_are": "means over the cells", "cells_without_a_result": 0, "barrier_standard_error_eV": null, "barrier_standard_error_is": null, "chemical_potentials_against_the_elements_eV": {"Zn": -0.57, "Te": -0.57, "Ta": -0.96, "N": -0.96}, "cells": [{"contact_face": "(100)", "contact_strains_percent": [-1.7, -1.7], "area_angstrom2": 37.4, "formula": "N24Ta22Te14Zn12", "electron_barrier_eV": 1.38, "hole_barrier_eV": 0.58, "interface_energy_J_per_m2": 0.67, "rough_electron_barriers_at_the_semiconductors_upper_and_lower_faces_from_the_field_in_its_middle_eV": null, "k_mesh": [4, 4, 1], "largest_force_eV_per_angstrom": 0.102, "relaxation_settled": true, "thickest_mixed_layer_angstrom": 0.0, "contact_atoms": 46, "contact_atoms_over_3.6_angstrom_from_the_semiconductors": 34, "structure_from_the_learned_potential": {"lattice_angstrom": [[4.324, 4.324, 0.0], [-4.324, 4.324, 0.0], [0.613, -2.103, 35.058]], "species": ["N", "N", "N", "N", "Ta", "Ta", "Ta", "Ta", "N", "Ta", "Ta", "N", "N", "N", "Ta", "Te", "Te", "Zn", "Zn", "Te", "Te", "Zn", "Zn", "Te", "Te", "Zn", "Zn", "Te", "Te", "Zn", "Zn", "Te", "Te", "Zn", "Zn", "Te", "Te", "Zn", "Zn", "Te", "Te", "N", "Ta", "Ta", "N", "N", "N", "Ta", "Ta", "Ta", "Ta", "Ta", "N", "N", "N", "N", "N", "N", "N", "N", "Ta", "Ta", "Ta", "Ta", "N", "N", "N", "N", "Ta", "Ta", "Ta", "Ta"], "cartesian_positions_angstrom": [[-0.557, 2.144, -15.071], [1.48, 4.271, -15.047], [-2.815, 4.255, -14.971], [-0.539, 6.475, -15.01], [1.594, 6.396, -14.77], [1.623, 2.14, -14.72], [-0.637, 4.361, -14.72], [3.653, 4.297, -14.74], [1.753, 6.516, -12.775], [1.658, 4.236, -12.728], [-2.843, 4.52, -12.709], [-0.631, 4.09, -12.726], [3.728, 4.518, -12.606], [1.298, 2.206, -12.561], [-0.817, 2.227, -11.875], [-2.102, 4.196, -9.95], [2.202, 4.489, -9.929], [-4.267, 4.241, -8.432], [0.069, 4.399, -8.4], [0.022, 2.156, -6.946], [-0.014, 6.492, -6.847], [2.162, 6.486, -5.35], [2.162, 2.162, -5.35], [-2.162, 4.324, -3.822], [2.162, 4.324, -3.822], [4.324, 4.324, -2.293], [0.0, 4.324, -2.293], [0.0, 2.162, -0.764], [0.0, 6.486, -0.764], [2.162, 6.486, 0.764], [2.162, 2.162, 0.764], [-2.162, 4.324, 2.293], [2.162, 4.324, 2.293], [4.324, 4.324, 3.822], [0.0, 4.324, 3.822], [0.0, 2.162, 5.35], [0.0, 6.486, 5.35], [2.152, 6.479, 6.919], [2.167, 2.155, 6.916], [-2.117, 4.319, 8.383], [2.165, 4.316, 8.383], [2.122, 2.173, 11.08], [-2.178, 4.402, 11.164], [2.186, 4.27, 11.169], [-2.067, 2.175, 11.22], [-0.003, 4.271, 11.203], [-0.0, 0.072, 11.161], [0.011, 2.176, 11.349], [2.127, 2.18, 13.252], [2.063, 6.504, 13.256], [-4.255, 4.315, 13.272], [0.074, 4.37, 13.277], [-0.041, 6.504, 13.497], [-2.093, 4.337, 13.501], [2.226, 4.35, 13.496], [-0.064, 2.183, 13.518], [-2.122, 6.503, 15.49], [-0.026, 4.344, 15.52], [-4.351, 4.346, 15.502], [-2.121, 2.176, 15.529], [0.033, 6.509, 15.79], [2.142, 4.337, 15.796], [-2.183, 4.34, 15.806], [0.04, 2.181, 15.784], [-2.076, 4.34, 18.082], [-0.082, 2.199, 18.043], [-0.075, 6.516, 18.071], [2.246, 4.349, 18.029], [0.075, 4.36, 17.797], [-2.231, 6.504, 17.76], [-2.231, 2.183, 17.774], [-4.249, 4.355, 17.803]]}, "structure_relaxed_in_r2scan": {"lattice_angstrom": [[4.324, 4.324, 0.0], [-4.324, 4.324, 0.0], [0.716, -2.143, 35.2]], "species": ["N", "N", "N", "N", "Ta", "Ta", "Ta", "Ta", "N", "Ta", "Ta", "N", "N", "N", "Ta", "Te", "Te", "Zn", "Zn", "Te", "Te", "Zn", "Zn", "Te", "Te", "Zn", "Zn", "Te", "Te", "Zn", "Zn", "Te", "Te", "Zn", "Zn", "Te", "Te", "Zn", "Zn", "Te", "Te", "N", "Ta", "Ta", "N", "N", "N", "Ta", "Ta", "Ta", "Ta", "Ta", "N", "N", "N", "N", "N", "N", "N", "N", "Ta", "Ta", "Ta", "Ta", "N", "N", "N", "N", "Ta", "Ta", "Ta", "Ta"], "cartesian_positions_angstrom": [[-0.695, 2.164, -15.048], [1.43, 4.323, -15.037], [-2.888, 4.314, -15.032], [-0.708, 6.477, -15.009], [1.393, 6.476, -14.74], [1.484, 2.159, -14.711], [-0.72, 4.365, -14.692], [3.604, 4.267, -14.692], [1.721, 6.481, -12.773], [1.508, 4.205, -12.715], [-2.814, 4.436, -12.717], [-0.707, 4.093, -12.679], [3.618, 4.544, -12.672], [1.155, 2.157, -12.596], [-0.866, 2.152, -11.838], [-2.096, 4.157, -9.935], [2.229, 4.478, -9.936], [-4.231, 4.225, -8.404], [0.09, 4.425, -8.406], [0.025, 2.164, -6.955], [-0.014, 6.485, -6.823], [2.162, 6.486, -5.35], [2.162, 2.162, -5.35], [-2.162, 4.324, -3.822], [2.162, 4.324, -3.822], [4.324, 4.324, -2.293], [0.0, 4.324, -2.293], [0.0, 2.162, -0.764], [0.0, 6.486, -0.764], [2.162, 6.486, 0.764], [2.162, 2.162, 0.764], [-2.162, 4.324, 2.293], [2.162, 4.324, 2.293], [4.324, 4.324, 3.822], [0.0, 4.324, 3.822], [0.0, 2.162, 5.35], [0.0, 6.486, 5.35], [2.141, 6.49, 6.906], [2.182, 2.156, 6.907], [-2.153, 4.322, 8.363], [2.166, 4.324, 8.348], [2.096, 2.171, 11.101], [-2.172, 4.315, 11.127], [2.166, 4.333, 11.104], [-2.097, 2.164, 11.081], [0.01, 4.267, 11.147], [-0.01, 0.065, 11.134], [0.002, 2.161, 11.424], [2.152, 2.171, 13.215], [2.179, 6.502, 13.208], [-4.319, 4.323, 13.238], [-0.016, 4.363, 13.221], [0.009, 6.496, 13.552], [-2.171, 4.335, 13.629], [2.146, 4.336, 13.579], [0.003, 2.179, 13.631], [-2.114, 6.504, 15.589], [-0.042, 4.348, 15.601], [-4.376, 4.321, 15.581], [-2.127, 2.175, 15.599], [0.029, 6.506, 15.87], [2.117, 4.34, 15.847], [-2.214, 4.34, 15.852], [0.055, 2.169, 15.847], [-2.116, 4.34, 18.211], [-0.053, 2.176, 18.154], [-0.05, 6.499, 18.215], [2.209, 4.332, 18.146], [0.045, 4.351, 17.888], [-2.208, 6.49, 17.853], [-2.234, 2.184, 17.855], [-4.268, 4.33, 17.906]]}}, {"contact_face": "(100)", "contact_strains_percent": [-1.7, -1.7], "area_angstrom2": 93.5, "formula": "N60Ta57Te45Zn40", "electron_barrier_eV": 1.36, "hole_barrier_eV": 0.6, "interface_energy_J_per_m2": 0.7, "rough_electron_barriers_at_the_semiconductors_upper_and_lower_faces_from_the_field_in_its_middle_eV": null, "k_mesh": [4, 4, 1], "largest_force_eV_per_angstrom": 0.107, "relaxation_settled": true, "thickest_mixed_layer_angstrom": 0.0, "contact_atoms": 117, "contact_atoms_over_3.6_angstrom_from_the_semiconductors": 83, "structure_from_the_learned_potential": {"lattice_angstrom": [[4.324, 8.647, 0.0], [-8.647, 4.324, 0.0], [-1.167, -1.849, 41.119]], "species": ["N", "N", "N", "N", "N", "N", "N", "N", "N", "N", "Ta", "Ta", "Ta", "Ta", "Ta", "Ta", "Ta", "Ta", "Ta", "Ta", "Ta", "N", "Ta", "Ta", "N", "Ta", "Ta", "Ta", "N", "N", "Ta", "N", "Ta", "N", "N", "N", "N", "N", "Ta", "Te", "Te", "Te", "Te", "Te", "Zn", "Zn", "Zn", "Zn", "Zn", "Te", "Te", "Te", "Te", "Te", "Zn", "Zn", "Zn", "Zn", "Zn", "Te", "Te", "Te", "Te", "Te", "Zn", "Zn", "Zn", "Zn", "Zn", "Te", "Te", "Te", "Te", "Te", "Zn", "Zn", "Zn", "Zn", "Zn", "Te", "Te", "Te", "Te", "Te", "Zn", "Zn", "Zn", "Zn", "Zn", "Te", "Te", "Te", "Te", "Te", "Zn", "Zn", "Zn", "Zn", "Zn", "Te", "Te", "Te", "Te", "Te", "Zn", "Zn", "Zn", "Zn", "Zn", "Te", "Te", "Te", "Te", "Te", "Zn", "Zn", "Zn", "Zn", "Zn", "Te", "Te", "Te", "Te", "Te", "Ta", "Ta", "N", "N", "N", "N", "N", "Ta", "N", "N", "Ta", "N", "Ta", "Ta", "Ta", "Ta", "N", "N", "Ta", "Ta", "Ta", "Ta", "Ta", "Ta", "Ta", "Ta", "Ta", "Ta", "N", "N", "N", "N", "N", "N", "N", "N", "N", "N", "N", "N", "N", "N", "N", "N", "N", "N", "N", "N", "Ta", "Ta", "Ta", "Ta", "Ta", "Ta", "Ta", "Ta", "Ta", "Ta", "N", "N", "N", "N", "N", "N", "N", "N", "N", "N", "Ta", "Ta", "Ta", "Ta", "Ta", "Ta", "Ta", "Ta", "Ta", "Ta"], "cartesian_positions_angstrom": [[-1.724, 3.93, -18.12], [-0.868, 9.968, -18.108], [-4.307, 7.404, -18.048], [1.444, 3.61, -18.068], [-4.631, 4.466, -18.126], [1.738, 6.53, -18.071], [-1.141, 7.072, -18.078], [-3.738, 10.518, -18.017], [2.294, 9.639, -18.107], [-7.742, 4.772, -18.061], [-0.297, 2.266, -17.907], [-3.463, 2.64, -17.857], [0.014, 5.242, -17.848], [3.488, 7.837, -17.814], [-2.889, 5.774, -17.827], [0.574, 8.382, -17.841], [-6.034, 6.099, -17.804], [-2.011, 11.782, -17.774], [-5.469, 9.211, -17.771], [-2.562, 8.693, -17.751], [-1.639, 3.926, -15.916], [-0.469, 2.253, -15.834], [1.829, 6.66, -15.839], [1.368, 3.55, -15.828], [-3.502, 2.924, -15.813], [-7.902, 4.93, -15.79], [-0.685, 10.04, -15.771], [-1.174, 6.961, -15.747], [0.53, 8.3, -15.745], [3.561, 7.834, -15.686], [-4.23, 7.37, -15.721], [0.114, 5.226, -15.653], [-3.799, 10.361, -15.678], [-5.957, 6.026, -15.647], [-3.043, 5.566, -15.657], [-6.362, 3.202, -15.641], [-5.552, 9.128, -15.521], [-2.445, 8.674, -15.481], [-4.72, 4.38, -14.919], [0.295, 2.153, -13.117], [-0.221, 6.943, -12.968], [-4.463, 2.273, -12.994], [-4.342, 6.457, -12.922], [-4.22, 10.649, -12.904], [-2.027, 2.141, -11.671], [2.095, 6.484, -11.662], [-2.175, 6.455, -11.365], [-6.487, 6.506, -11.33], [-2.194, 10.796, -11.322], [2.178, 8.659, -10.053], [-2.15, 4.235, -9.979], [2.141, 4.405, -9.944], [-2.176, 8.624, -9.835], [-6.458, 4.332, -9.855], [0.051, 8.642, -8.429], [4.288, 8.663, -8.425], [-0.001, 4.32, -8.411], [-4.361, 8.682, -8.374], [-4.279, 4.297, -8.379], [0.013, 10.785, -6.875], [-4.322, 6.487, -6.888], [-4.336, 10.843, -6.871], [-0.005, 2.164, -6.884], [0.007, 6.484, -6.891], [2.162, 6.486, -5.35], [-2.162, 2.162, -5.35], [-2.162, 6.486, -5.35], [-2.162, 10.809, -5.35], [-6.486, 6.486, -5.35], [2.162, 8.647, -3.822], [-2.162, 4.324, -3.822], [-2.162, 8.647, -3.822], [-6.486, 4.324, -3.822], [-6.486, 8.647, -3.822], [-4.324, 8.647, -2.293], [0.0, 0.0, -2.293], [0.0, 4.324, -2.293], [0.0, 8.647, -2.293], [-4.324, 4.324, -2.293], [-4.324, 10.809, -0.764], [0.0, 2.162, -0.764], [0.0, 6.486, -0.764], [0.0, 10.809, -0.764], [-4.324, 6.486, -0.764], [-2.162, 6.486, 0.764], [-2.162, 10.809, 0.764], [-6.486, 6.486, 0.764], [2.162, 6.486, 0.764], [-2.162, 2.162, 0.764], [-2.162, 8.647, 2.293], [-6.486, 4.324, 2.293], [-6.486, 8.647, 2.293], [2.162, 8.647, 2.293], [-2.162, 4.324, 2.293], [0.0, 4.324, 3.822], [0.0, 8.647, 3.822], [-4.324, 4.324, 3.822], [-4.324, 8.647, 3.822], [-8.647, 4.324, 3.822], [0.0, 6.486, 5.35], [0.0, 10.809, 5.35], [-4.324, 6.486, 5.35], [-4.324, 10.809, 5.35], [0.0, 2.162, 5.35], [-6.488, 6.444, 6.86], [2.174, 6.517, 6.839], [-2.162, 2.184, 6.89], [-2.173, 6.455, 6.844], [-2.164, 10.816, 6.889], [2.157, 4.331, 8.306], [-2.125, 8.6, 8.357], [2.265, 8.643, 8.413], [-2.255, 4.351, 8.445], [-6.523, 4.332, 8.485], [-0.006, 4.368, 9.786], [-4.32, 8.663, 9.783], [0.072, 8.609, 9.836], [-4.398, 4.254, 10.079], [0.005, 0.051, 10.122], [0.228, 6.446, 11.405], [-4.574, 6.622, 11.441], [-0.108, 10.616, 11.423], [-4.262, 10.64, 11.501], [-0.08, 2.446, 11.524], [-6.641, 7.186, 13.489], [2.299, 6.117, 13.485], [-1.898, 8.207, 13.897], [-2.436, 5.105, 13.926], [-5.137, 8.595, 14.174], [0.813, 4.709, 14.166], [1.112, 7.66, 14.134], [-0.709, 6.437, 14.185], [-2.808, 2.147, 14.152], [-5.463, 5.685, 14.214], [-3.626, 6.881, 14.202], [-1.542, 11.234, 14.155], [-0.114, 9.52, 14.188], [-3.155, 9.95, 14.215], [-1.18, 3.365, 14.231], [-4.232, 3.861, 14.282], [-4.768, 11.364, 14.359], [0.44, 1.97, 14.401], [-1.9, 8.208, 16.189], [-2.437, 5.13, 16.21], [-4.521, 11.706, 16.207], [0.174, 1.621, 16.243], [-5.038, 8.562, 16.25], [0.7, 4.771, 16.245], [1.036, 7.697, 16.217], [-2.74, 2.159, 16.267], [-1.602, 11.164, 16.266], [-5.378, 5.624, 16.272], [2.749, 9.004, 16.507], [-7.094, 4.32, 16.535], [-3.325, 9.852, 16.477], [-1.017, 3.487, 16.488], [-0.715, 6.41, 16.481], [-0.167, 9.52, 16.474], [-3.628, 6.927, 16.502], [-4.168, 3.8, 16.514], [2.41, 6.039, 16.601], [-6.745, 7.293, 16.624], [0.704, 4.771, 18.53], [0.146, 1.65, 18.558], [-4.486, 11.68, 18.542], [-5.043, 8.573, 18.553], [-2.447, 5.107, 18.453], [-2.741, 2.169, 18.499], [1.009, 7.707, 18.489], [-5.352, 5.627, 18.55], [-1.586, 11.159, 18.498], [-1.886, 8.233, 18.438], [-4.164, 3.812, 18.784], [-0.17, 9.52, 18.759], [-0.709, 6.413, 18.757], [-1.03, 3.477, 18.784], [-7.095, 4.32, 18.79], [-3.306, 9.862, 18.784], [-3.628, 6.923, 18.784], [2.752, 8.998, 18.767], [2.415, 6.06, 18.788], [-6.753, 7.283, 18.804], [-1.161, 3.376, 21.052], [2.87, 9.101, 21.01], [2.301, 5.97, 21.073], [-6.636, 7.374, 21.125], [-4.064, 3.913, 21.051], [-0.301, 9.427, 21.0], [-0.587, 6.497, 21.016], [-7.212, 4.24, 21.076], [-3.187, 9.96, 21.056], [-3.763, 6.838, 21.096], [-1.477, 11.248, 20.781], [-2.022, 8.134, 20.747], [-2.342, 5.202, 20.765], [-2.886, 2.092, 20.748], [-4.605, 11.588, 20.776], [-4.923, 8.661, 20.802], [-5.478, 5.555, 20.794], [1.12, 7.786, 20.769], [0.591, 4.671, 20.772], [0.279, 1.742, 20.791]]}, "structure_relaxed_in_r2scan": {"lattice_angstrom": [[4.324, 8.647, 0.0], [-8.647, 4.324, 0.0], [-1.124, -1.866, 41.234]], "species": ["N", "N", "N", "N", "N", "N", "N", "N", "N", "N", "Ta", "Ta", "Ta", "Ta", "Ta", "Ta", "Ta", "Ta", "Ta", "Ta", "Ta", "N", "Ta", "Ta", "N", "Ta", "Ta", "Ta", "N", "N", "Ta", "N", "Ta", "N", "N", "N", "N", "N", "Ta", "Te", "Te", "Te", "Te", "Te", "Zn", "Zn", "Zn", "Zn", "Zn", "Te", "Te", "Te", "Te", "Te", "Zn", "Zn", "Zn", "Zn", "Zn", "Te", "Te", "Te", "Te", "Te", "Zn", "Zn", "Zn", "Zn", "Zn", "Te", "Te", "Te", "Te", "Te", "Zn", "Zn", "Zn", "Zn", "Zn", "Te", "Te", "Te", "Te", "Te", "Zn", "Zn", "Zn", "Zn", "Zn", "Te", "Te", "Te", "Te", "Te", "Zn", "Zn", "Zn", "Zn", "Zn", "Te", "Te", "Te", "Te", "Te", "Zn", "Zn", "Zn", "Zn", "Zn", "Te", "Te", "Te", "Te", "Te", "Zn", "Zn", "Zn", "Zn", "Zn", "Te", "Te", "Te", "Te", "Te", "Ta", "Ta", "N", "N", "N", "N", "N", "Ta", "N", "N", "Ta", "N", "Ta", "Ta", "Ta", "Ta", "N", "N", "Ta", "Ta", "Ta", "Ta", "Ta", "Ta", "Ta", "Ta", "Ta", "Ta", "N", "N", "N", "N", "N", "N", "N", "N", "N", "N", "N", "N", "N", "N", "N", "N", "N", "N", "N", "N", "Ta", "Ta", "Ta", "Ta", "Ta", "Ta", "Ta", "Ta", "Ta", "Ta", "N", "N", "N", "N", "N", "N", "N", "N", "N", "N", "Ta", "Ta", "Ta", "Ta", "Ta", "Ta", "Ta", "Ta", "Ta", "Ta"], "cartesian_positions_angstrom": [[-1.774, 3.998, -18.078], [-0.889, 10.034, -18.177], [-4.3, 7.545, -18.141], [1.292, 3.558, -18.021], [-4.743, 4.452, -18.12], [1.742, 6.611, -18.026], [-1.246, 7.088, -18.089], [-3.878, 10.548, -17.98], [2.159, 9.651, -18.158], [-7.677, 4.861, -18.076], [-0.449, 2.172, -17.915], [-3.519, 2.702, -17.865], [-0.024, 5.276, -17.82], [3.485, 7.966, -17.805], [-3.022, 5.836, -17.779], [0.494, 8.396, -17.852], [-5.984, 6.22, -17.797], [-2.109, 11.77, -17.754], [-5.603, 9.215, -17.735], [-2.575, 8.789, -17.724], [-1.646, 3.994, -15.938], [-0.426, 2.36, -15.853], [1.796, 6.739, -15.833], [1.378, 3.68, -15.774], [-3.517, 2.956, -15.827], [-7.988, 4.964, -15.804], [-0.681, 10.138, -15.804], [-1.272, 7.018, -15.711], [0.438, 8.325, -15.782], [3.511, 7.852, -15.657], [-4.281, 7.336, -15.684], [0.073, 5.341, -15.621], [-3.866, 10.292, -15.622], [-6.031, 6.03, -15.678], [-3.086, 5.568, -15.608], [-6.382, 3.261, -15.664], [-5.577, 9.19, -15.445], [-2.484, 8.704, -15.446], [-4.719, 4.418, -14.91], [0.284, 2.144, -13.113], [-0.219, 7.056, -12.933], [-4.458, 2.277, -13.027], [-4.358, 6.434, -12.908], [-4.211, 10.557, -12.838], [-2.018, 2.155, -11.696], [2.094, 6.471, -11.684], [-2.157, 6.449, -11.355], [-6.516, 6.488, -11.32], [-2.156, 10.811, -11.316], [2.172, 8.655, -10.079], [-2.155, 4.232, -9.98], [2.132, 4.394, -9.948], [-2.18, 8.63, -9.83], [-6.463, 4.329, -9.836], [0.056, 8.636, -8.44], [4.265, 8.664, -8.436], [-0.005, 4.319, -8.414], [-4.37, 8.686, -8.378], [-4.28, 4.3, -8.372], [0.014, 10.781, -6.87], [-4.322, 6.491, -6.88], [-4.339, 10.844, -6.867], [-0.009, 2.163, -6.88], [0.006, 6.483, -6.885], [2.162, 6.486, -5.35], [-2.162, 2.162, -5.35], [-2.162, 6.486, -5.35], [-2.162, 10.809, -5.35], [-6.486, 6.486, -5.35], [2.162, 8.647, -3.822], [-2.162, 4.324, -3.822], [-2.162, 8.647, -3.822], [-6.486, 4.324, -3.822], [-6.486, 8.647, -3.822], [-4.324, 8.647, -2.293], [0.0, 0.0, -2.293], [0.0, 4.324, -2.293], [0.0, 8.647, -2.293], [-4.324, 4.324, -2.293], [-4.324, 10.809, -0.764], [0.0, 2.162, -0.764], [0.0, 6.486, -0.764], [0.0, 10.809, -0.764], [-4.324, 6.486, -0.764], [-2.162, 6.486, 0.764], [-2.162, 10.809, 0.764], [-6.486, 6.486, 0.764], [2.162, 6.486, 0.764], [-2.162, 2.162, 0.764], [-2.162, 8.647, 2.293], [-6.486, 4.324, 2.293], [-6.486, 8.647, 2.293], [2.162, 8.647, 2.293], [-2.162, 4.324, 2.293], [0.0, 4.324, 3.822], [0.0, 8.647, 3.822], [-4.324, 4.324, 3.822], [-4.324, 8.647, 3.822], [-8.647, 4.324, 3.822], [0.0, 6.486, 5.35], [0.0, 10.809, 5.35], [-4.324, 6.486, 5.35], [-4.324, 10.809, 5.35], [0.0, 2.162, 5.35], [-6.485, 6.438, 6.88], [2.172, 6.519, 6.846], [-2.163, 2.181, 6.901], [-2.176, 6.46, 6.856], [-2.163, 10.831, 6.907], [2.162, 4.337, 8.308], [-2.123, 8.612, 8.356], [2.269, 8.643, 8.422], [-2.25, 4.347, 8.444], [-6.5, 4.333, 8.52], [0.005, 4.332, 9.791], [-4.317, 8.72, 9.789], [0.079, 8.624, 9.842], [-4.357, 4.236, 10.128], [0.012, 0.062, 10.131], [0.19, 6.422, 11.389], [-4.577, 6.674, 11.423], [-0.14, 10.602, 11.432], [-4.262, 10.684, 11.518], [-0.151, 2.427, 11.533], [-6.7, 7.249, 13.451], [2.268, 6.115, 13.468], [-1.891, 8.264, 13.931], [-2.543, 5.169, 13.967], [-5.184, 8.621, 14.191], [0.752, 4.764, 14.211], [1.104, 7.642, 14.138], [-0.777, 6.446, 14.129], [-2.883, 2.241, 14.239], [-5.549, 5.786, 14.21], [-3.669, 6.977, 14.154], [-1.522, 11.249, 14.216], [-0.041, 9.487, 14.224], [-3.187, 10.007, 14.266], [-1.196, 3.437, 14.315], [-4.354, 4.033, 14.329], [-4.828, 11.388, 14.386], [0.428, 2.019, 14.418], [-2.049, 8.234, 16.206], [-2.33, 5.161, 16.227], [-4.599, 11.676, 16.247], [0.213, 1.732, 16.272], [-5.018, 8.616, 16.266], [0.633, 4.783, 16.296], [1.036, 7.842, 16.201], [-2.783, 2.113, 16.311], [-1.614, 11.258, 16.306], [-5.432, 5.584, 16.275], [2.8, 9.066, 16.56], [-7.192, 4.325, 16.58], [-3.338, 9.942, 16.538], [-1.062, 3.444, 16.567], [-0.675, 6.533, 16.47], [-0.292, 9.548, 16.495], [-3.705, 6.876, 16.528], [-4.102, 3.842, 16.52], [2.346, 6.046, 16.63], [-6.738, 7.366, 16.654], [0.604, 4.765, 18.558], [0.17, 1.737, 18.586], [-4.569, 11.658, 18.561], [-5.002, 8.646, 18.562], [-2.399, 5.18, 18.47], [-2.855, 2.162, 18.56], [1.042, 7.78, 18.492], [-5.438, 5.619, 18.546], [-1.529, 11.244, 18.548], [-1.984, 8.228, 18.446], [-4.137, 3.921, 18.894], [-0.253, 9.491, 18.864], [-0.702, 6.506, 18.837], [-1.124, 3.466, 18.901], [-7.181, 4.319, 18.867], [-3.265, 9.94, 18.89], [-3.686, 6.911, 18.846], [2.782, 9.062, 18.851], [2.342, 6.065, 18.85], [-6.737, 7.342, 18.864], [-1.101, 3.459, 21.179], [2.81, 9.092, 21.112], [2.355, 6.045, 21.199], [-6.723, 7.353, 21.269], [-4.146, 3.892, 21.192], [-0.247, 9.5, 21.118], [-0.678, 6.47, 21.09], [-7.177, 4.327, 21.175], [-3.281, 9.928, 21.171], [-3.708, 6.917, 21.182], [-1.55, 11.239, 20.845], [-1.995, 8.208, 20.77], [-2.415, 5.174, 20.812], [-2.847, 2.171, 20.793], [-4.569, 11.645, 20.798], [-5.019, 8.635, 20.812], [-5.436, 5.623, 20.819], [1.062, 7.779, 20.8], [0.65, 4.745, 20.789], [0.227, 1.762, 20.808]]}}], "notes_on_the_results": {"why_null": "Values of barrier_standard_error_eV, barrier_standard_error_is and rough_electron_barriers_at_the_semiconductors_upper_and_lower_faces_from_the_field_in_its_middle_eV that aren't known to be sound are left out.", "notes": ["in cells 1 and 2 the two interfaces together are rich in the semiconductor's anions, as the search could choose among a face's endings and add atoms; a real contact with fewer to draw on could have another barrier", "at this strain the contact's ideal crystal is unstable, and distorts in the cell as it does in the bulk; the interface energy is rough, since a thin film needn't distort just as that bulk does, and each 0.03 eV an atom between them is worth about 0.3 J/m², or 44% of the interface energy", "the search could add or remove atoms at the chemical potentials given, as if from a reservoir, and the interface energy includes what that gained; had the two crystals been their only source, with pure elements left over, the same cells would give 1.26 J/m², or less if those elements reacted in turn", "the calculated gap is 0.2 to 0.4 eV narrower than the measured one"]}, "run_times": ["structure search with the learned potential PET-MAD, 3 runs (72 to 202 atoms): 444 to 657 s each on 16 vCPUs (AMD EPYC, Intel Xeon).", "r²SCAN relaxation in our DFT code, 2 runs (72 to 202 atoms): 104 to 1,640 s each on 16 vCPUs (AMD EPYC).", "r²SCAN single point in our DFT code (72 atoms): 153 s on 16 vCPUs (AMD EPYC).", "r²SCAN single point in our DFT code (202 atoms): 538 s on 60 vCPUs (Intel Xeon).", "relaxation of the strained bulk contact with the learned potential PET-MAD, 2 runs (2 atoms): 10 to 11 s each on 4 vCPUs (AMD EPYC).", "relaxations of a shaken bulk supercell with the learned potential PET-MAD, 2 runs (32 to 80 atoms): 47 to 73 s each on 16 vCPUs (AMD EPYC).", "r²SCAN relaxation of a bulk supercell of the contact in our DFT code, 2 runs (32 to 80 atoms): 64 to 364 s each on 16 vCPUs (Intel Xeon).", "r²SCAN single point of a bulk supercell of the contact in our DFT code, 4 runs (32 to 80 atoms): 14 to 302 s each on 16 vCPUs (AMD EPYC, Intel Xeon).", "r²SCAN single points of the bulk references in our DFT code (2 atoms): 4 s on 16 vCPUs (AMD EPYC)."]}